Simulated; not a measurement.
{"formula": "PbAl2S4", "space_group": "Cccm", "property": "Seebeck coefficient against doping and temperature", "of": {"carriers": "electrons"}, "method": {"name": "Boltzmann equation at a constant relaxation time, on r²SCAN's bands with spin–orbit coupling", "program": "The DFT code and BoltzTraP2 26.3.1", "known_error": "In our only tests with gaps over 1 eV in r²SCAN, on three oxides and TiCoSb, whose gaps reach 2.2 eV, it fell short of all 14 measured coefficients, typically by a third. Our checks add no k-points between the lines that a note describes, so a value can occasionally be off by several times what they show, above all where many bands cross near an edge, as in a supercell."}, "notes": ["Each mass is that of one parabolic band with as many electrons and the same conductivity or Seebeck coefficient.", "The values without an axis are for grains of all orientations side by side.", "While one sign of carrier conducts, the coefficient depends on how the relaxation time changes with energy, and not on its length. The second set of values has scattering in proportion to the density of states, which in doped crystals missed measurements by more, nearly always falling short, and sometimes had the wrong sign.", "The highest power factor is sought among the dopings of 10¹⁷ to 10²¹ per cm³ that give the coefficient the carriers' own sign, and leave the Fermi level within 0.5 eV of the gap.", "Doping only moves the Fermi level in the static crystal's bands, which is crude at 10²¹ per cm³. Phonon drag and polarons are left out, and whether the crystal can be so doped or so heated isn't calculated.", "The remaining notes are on the crystal's structure and ground state.", "A real form can lie above another if it is made at high pressure or temperature. DFT can also misrank two forms, as r²SCAN puts rutile above anatase, and hcp Co above bcc.", "The gap in r²SCAN is typically 20 to 30% too narrow, by our tests.", "With spin–orbit coupling a gap in r²SCAN is usually too narrow, so it needn't be nearer the real one than the gap without."], "structure": {"cell": {"a": 5.94, "b": 10.487, "c": 10.517}, "sites": [["Pb", "4a", 0, 0, 0.25], ["Al", "8l", 0.0011, 0.2611, 0], ["S", "8k", 0.25, 0.25, 0.1626], ["S", "8l", 0.2329, 0.912, 0]], "relaxed_in": "r²SCAN", "starting_structure": "a calculated one from the Materials Project"}, "values": {"net_doping_per_cm3": [1e+18, 1e+19, 1e+20, 1e+21], "seebeck_coefficient_microvolt_per_K": {"300 K": [-537, -339, -152, -38], "600 K": [-621, -423, -230, -80], "900 K": [-676, -478, -283, -115]}, "seebeck_coefficient_with_scattering_by_density_of_states_microvolt_per_K": {"300 K": [-503, -306, -116, 0], "600 K": [-571, -373, -178, -21], "900 K": [-618, -420, -224, -55]}, "seebeck_coefficient_by_axis_microvolt_per_K": {"a": {"300 K": [-574, -376, -184, -60], "600 K": [-665, -467, -272, -111], "900 K": [-720, -522, -326, -147]}, "b": {"300 K": [-538, -341, -154, -42], "600 K": [-625, -427, -234, -78], "900 K": [-677, -479, -284, -109]}, "c": {"300 K": [-529, -331, -142, -17], "600 K": [-603, -405, -211, -71], "900 K": [-660, -462, -268, -113]}}, "conductivity_over_relaxation_time_1e18_per_ohm_m_s": {"300 K": [0.029, 0.29, 2.8, 17], "600 K": [0.024, 0.24, 2.3, 16], "900 K": [0.019, 0.19, 1.9, 14]}, "conductivity_over_relaxation_time_by_axis_1e18_per_ohm_m_s": {"a": {"300 K": [0.0051, 0.051, 0.56, 6.1], "600 K": [0.0057, 0.058, 0.59, 5.9], "900 K": [0.0057, 0.057, 0.57, 5.5]}, "b": {"300 K": [0.05, 0.49, 4.7, 32], "600 K": [0.042, 0.42, 4.0, 29], "900 K": [0.034, 0.34, 3.3, 25]}, "c": {"300 K": [0.033, 0.33, 3.0, 12], "600 K": [0.025, 0.25, 2.3, 12], "900 K": [0.018, 0.18, 1.7, 11]}}, "fermi_level_above_the_conduction_band_bottom_eV": {"300 K": [-0.1, -0.04, 0.03, 0.21], "600 K": [-0.26, -0.14, -0.01, 0.19], "900 K": [-0.44, -0.26, -0.08, 0.16]}, "conductivity_mass_in_electron_masses": {"300 K": [0.96, 0.96, 1.0, 1.7], "600 K": [1.2, 1.2, 1.2, 1.8], "900 K": [1.5, 1.5, 1.5, 2.0]}, "seebeck_mass_in_electron_masses": {"300 K": [1.4, 1.4, 1.3, 1.3], "600 K": [1.3, 1.3, 1.3, 1.4], "900 K": [1.4, 1.4, 1.4, 1.4]}, "highest_power_factor_over_relaxation_time_1e10_W_per_m_K2_s": {"300 K": 6.4, "600 K": 14, "900 K": 20}, "doping_at_that_power_factor_per_cm3": {"300 K": 9e+19, "600 K": 2e+20, "900 K": 5e+20}, "seebeck_coefficient_at_that_power_factor_microvolt_per_K": {"300 K": -160, "600 K": -162, "900 K": -164}, "gap_of_these_bands_eV": 2.45}, "ground_state": {"method": "r²SCAN", "program": "dft", "energy_above_hull_meV_per_atom": 12, "magnetic_order": "none"}, "notes_on_the_results": {"notes": ["The bands have a gap of 2.45 eV, against a gap of 3.04 eV without spin–orbit coupling.", "Within 0.3 eV of their bottom, the conduction bands have minima at the zone-boundary point k = (0, 1, 0) (one valley). Here k is in the reciprocal axes of the conventional cell. Valleys with a barrier of under 15 meV between them count as one. Where two bands cross, the interpolation can make the crossing look like a valley.", "The sums count the calculated bands' states within 1.2 eV of the band edges, with BoltzTraP2's limit on the Fermi function's argument (fd._FD_XMAX) set to 60. For the second set, our script finds the mean squared velocity at each energy in bins of 0.005 meV, on up to eight randomly shifted k-meshes.", "BoltzTraP2 interpolated the bands from 587 k-points that symmetry leaves distinct, and misses further points near the edges by about 1 meV. The crystal's lattice planes lie up to 10.5 Å apart, so each k-point near a band edge was put on a line of 12 across the zone, at right angles to those planes. As a check, the sums were repeated with lines of half as many, and with a Fourier series that is smoother from one line to the next, each time with other random shifts. That changes the given tables of Seebeck coefficients and conductivities by 1% or less, with a coefficient's size taken as at least 86 μV/K and at most 500.", "The remaining notes are on the crystal's structure and ground state.", "The crystal lies 12 meV per atom above another structure of this formula, one built by analogy with a form of SrAl₂S₄, in space group Fddd."]}, "run_times": {"this_property": ["r²SCAN+SOC single point with band energies, 3 runs (14 atoms, 32 k-points): from 13 s (bands at 28 k-points) to 36 s (bands at 122 k-points) on 16 vCPUs (AMD EPYC), summing to 82 s.", "r²SCAN+SOC single point with band energies, 2 runs (14 atoms, 32 k-points, bands at 191 k-points): 61 s to 1.8 min each on 16 vCPUs (Intel Xeon).", "BoltzTraP2, band interpolation and Boltzmann transport, 3 runs (14 atoms, 12 bands): from 11 s to 14 s (both of those: 587 irreducible k-points) on 4 vCPUs (Intel Xeon), summing to 38 s.", "BoltzTraP2, band interpolation and search for valleys (14 atoms, 12 bands, 211 irreducible k-points): 2 s on 4 vCPUs (AMD EPYC).", "Together these used 69 vCPU-minutes."]}}